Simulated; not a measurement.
{"formula": "Sc3Cu4Ga2", "space_group": "C2/m", "property": "relaxed structure and formation energy", "method": {"name": "r²SCAN", "program": "dft", "known_error": "On alloys and other crystals with few anions or none in our tests, it missed measured formation enthalpies by 0.05 eV per atom and volumes by 1.5% on average. Its competing phases and elements may have used any of our builds. Put on one zero, their energies agreed within 0.13 meV per atom in nine of ten, but about one magnetic run in fifty ended in another state."}, "notes": ["A learned potential took the relaxation's first steps, and DFT finished it. No distortion of lower symmetry was looked for, except any that an order of spins or orbitals brings, so the crystal may be unstable against one.", "The hull is built from a list of measured and predicted phases of these elements, in the same method. Most of those were relaxed by a learned potential and then loosely by DFT, which in a few left the potential's cell as it was.", "In our tests the cohesive energies of 22 transition metals missed by 0.4 eV per atom on average, and a compound carries its elements' errors in proportion.", "The states at the Fermi level are averaged over about 0.1 eV.", "A label such as Sc1 counts that element's sites, in the structure's order.", "The formation energy is relative to hcp Sc (ferromagnetic in r²SCAN, unlike the real metal; the moments lower that metal by about 40 meV per Sc atom), fcc Cu and α-Ga.", "Our list of phases has no other structure of this formula, so none was compared."], "structure": {"cell": {"a": 9.718, "b": 4.2, "c": 7.915, "beta": 116.52}, "sites": [["Sc", "2a", 0, 0, 0], ["Sc", "4i", 0.3464, 0, 0.3167], ["Cu", "4i", 0.0742, 0, 0.4072], ["Cu", "4i", 0.2732, 0, 0.9382], ["Ga", "4i", 0.3635, 0, 0.6975]], "relaxed_in": "r²SCAN", "before_relaxation": {"source": "a calculated one from the Alexandria database", "space_group": "C2/m", "cell": {"a": 9.803, "b": 4.226, "c": 8.01, "beta": 116.73}, "sites": [["Sc", "2a", 0, 0, 0], ["Sc", "4i", 0.3461, 0, 0.318], ["Cu", "4i", 0.0729, 0, 0.4063], ["Cu", "4i", 0.2752, 0, 0.9401], ["Ga", "4i", 0.3654, 0, 0.6994]]}}, "values": {"formation_energy_eV_per_atom": -0.423, "energy_above_hull_meV_per_atom": 32, "cohesive_energy_eV_per_atom": 4.13, "band_gap_eV": 0.0, "states_at_fermi_level_per_eV_per_atom": 0.47, "unenhanced_sommerfeld_coefficient_mJ_per_K2_per_mol_of_atoms": 1.11, "density_g_per_cm3": 6.07, "volume_Å3_per_atom": 16.06, "magnetic_order": "none", "dimensions_of_bonding": 3, "is_polar": false, "nearest_neighbours_Å": {"Cu–Ga": 2.43, "Sc–Cu": 2.75}, "neighbours": {"Sc1": "8 Cu (2 at 2.91, 4 at 2.92 and 2 at 2.97 Å), 4 Ga at 3.01 Å and 2 Sc at 3.18 Å", "Sc2": "8 Cu at 2.75 to 3.03 Å, 4 Ga (1 at 2.87, 2 at 2.89 and 1 at 2.94 Å) and 2 Sc at 3.10 and 3.18 Å", "Cu1": "3 Ga (2 at 2.43 and 1 at 2.72 Å), 1 Cu at 2.48 Å and 6 Sc at 2.88 to 3.03 Å", "Cu2": "1 Ga at 2.43 Å, 2 Cu at 2.44 Å and 6 Sc at 2.75 to 2.92 Å", "Ga": "4 Cu (3 at 2.43 and 1 at 2.72 Å) and 6 Sc at 2.87 to 3.01 Å"}, "shortest_distances_of_other_pairs_Å": {"Ga–Ga": 3.59}, "lowest_mixture_of_other_formulas": [{"formula": "ScCuGa", "space_group": "Imm2", "share_of_atoms": 0.667, "formation_energy_eV_per_atom": -0.561, "structure_is_from": "Alexandria"}, {"formula": "ScCu2", "space_group": "I4/mmm", "share_of_atoms": 0.333, "formation_energy_eV_per_atom": -0.245, "structure_is_from": "the Materials Project"}], "energy_above_that_mixture_meV_per_atom": 32}, "notes_on_the_results": {"notes": ["The relaxed crystal is itself among the listed phases, one from Alexandria.", "No lower state came from starting with parallel or opposed spins."]}, "run_times": {"relaxation_and_ground_state": ["The learned potential PET-MAD, first guess at the structure, which DFT may not use (9 atoms): 13 s on 4 vCPUs (Intel Xeon).", "r²SCAN single point, 3 runs (9 atoms): from 8 s (72 k-points, spin-polarised) to 15 s (240 k-points, light settings) on 4 vCPUs (AMD EPYC), summing to 32 s.", "r²SCAN single point, 10 runs: from 7 s (9 atoms, 240 k-points, spin-polarised, light settings) to 17 s (18 atoms, 120 k-points, spin-polarised, light settings) on 16 vCPUs (AMD EPYC), summing to 2.1 min.", "r²SCAN relaxation (9 atoms, 288 k-points, 5 steps): 15 s on 16 vCPUs (AMD EPYC).", "r²SCAN single point with band energies (9 atoms, 375 k-points, bands at 432 k-points): 17 s on 16 vCPUs (AMD EPYC).", "Together these used 45 vCPU-minutes."]}}